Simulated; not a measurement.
{"formula": "Er2Pd2In", "space_group": "P4/mbm", "property": "surface energy and work function", "of": {"face": "(2 0 1)", "termination": "Pd, with Er at 0.27 Å beneath it as cut"}, "method": {"name": "r²SCAN on a slab", "program": "our DFT code", "known_error": "In our r²SCAN tests, work functions were 0.2 eV too low on average and up to 0.7 (37 faces of 16 crystals), and five elements' mean surface energies within 21% of measurement; compounds' are untested."}, "notes": ["The surface stress is rough: in our test on one face of a metal, it went from 0.8 to 1.9 N/m with the mesh and the thickness.", "The slab is bare and stoichiometric. A learned potential (PET-OMat) chose its cut and starting positions, from which r²SCAN relaxed it. A reconstruction may have been missed, and no other thickness was tried.", "The remaining notes are on the crystal's structure and ground state.", "Er is calculated as trivalent, with its 4f electrons held in the core, so their moment and levels are left out. Its PAW file is pslibrary's, regenerated with an added f projector that was set by agreement with VASP."], "caution": "The crystal's structure or ground state is in some doubt; see the notes after the results.", "values": {"surface_energy_J_per_m2": 1.17, "work_function_eV": 3.65, "tensile_surface_stress_averaged_over_directions_N_per_m": 0.9, "outer_atoms_move_out_from_slab_middle_A": {"Pd": -0.19}}, "structure": {"cell": {"a": 7.67, "c": 3.606}, "sites": [["Er", "4g", 0.1731, 0.6731, 0], ["Pd", "4h", 0.372, 0.872, 0.5], ["In", "2b", 0, 0, 0.5]], "relaxed_in": "r²SCAN", "starting_structure": "a calculated one from the Materials Project", "slab": {"atoms": 40, "thickness_A": 10.5, "surface_cell": {"a": 7.67, "b": 10.53, "gamma": 90.0}}}, "ground_state": {"method": "r²SCAN", "program": "our DFT code", "energy_above_hull_meV_per_atom": 0, "magnetic_order_without_4f_moments": "none"}, "notes_on_the_results": {"notes": ["The cut breaks 14.9 Er–Pd (2.81 to 2.95 Å), 9.9 Er–In (3.36 Å), 5.0 Er–Er (3.61 Å), 5.0 Pd–In (3.02 Å) and 2.5 In–In (3.61 Å) bonds per nm², for the two new faces together.", "The remaining notes are on the crystal's structure and ground state.", "Learned potentials relaxed some other structures of this formula and put them higher, and DFT didn't calculate them, so one may still be lower."]}, "run_times": {"this_property": ["The learned potential PET-OMat, first guess at the structure, which DFT may not use (10 atoms): 7 s on 4 vCPUs (AMD EPYC).", "The learned potential PET-OMat, screening and relaxations of candidate slabs, 3 runs (at most 112 atoms): from 26 s (1 face) to 3.3 min (10 faces) on 16 vCPUs (AMD EPYC), summing to 4.3 min.", "Our DFT code, r²SCAN relaxation in a fixed cell, 5 runs (cell with vacuum): from 61 s (20 atoms, 50 k-points, 5 steps) to 3.3 min (30 atoms, 40 k-points, 5 steps) on 16 vCPUs (Intel Xeon), summing to 9.5 min.", "Our DFT code, r²SCAN single point, 9 runs: from 16 s (20 atoms, 540 k-points) to 2.3 min (30 atoms, 75 k-points, cell with vacuum) on 16 vCPUs, summing to 11 min.", "Together these used 6.6 vCPU-hours.", "These runs were for 5 cuts of its faces together."]}}